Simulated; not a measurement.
{"formula": "SrCaPtAu", "space_group": "F-43m", "property": "optical response and colour of a metal", "method": {"name": "r²SCAN", "program": "dft", "known_error": "In our tests on 21 metals, its reflectance near 633 nm missed the measured one by 4 percentage points in the median, but by 19 to 28 in copper, TiN and AuAl₂, and in an earlier test by 38 in VN."}, "notes": ["The spectrum is that of independent particles, without local fields or spin–orbit coupling. The free electrons' damping isn't calculated, but taken as 0.1 eV. The transitions between bands are smeared by 0.1 eV, and their lifetimes, which would smooth peaks and dips, are left out.", "A reflectance is a flat surface's at normal incidence, and the colour is that of its mirror reflection in daylight. They and ε are means over polarisations. The film is free-standing and has that mean ε, and the sunlight is AM1.5G. The sphere is far smaller than the wavelength, and a value for a range is a mean over photon energy.", "r²SCAN puts the filled d bands of Au too high, so any transitions from them begin too low, in a true metal by some tenths of an eV.", "The lowest plasmon is taken as the first energy at which ε₁ rises through zero with an ε₂ under 2, or under 5 if that zero is sharp. The strongest peak of energy loss can lie far higher. Over 8 eV ε₁ often grazes zero, so the plasmon can be many eV wide, and another zero could have counted. Its energy hasn't been tested against measurement."], "structure": {"cell": {"a": 7.277}, "sites": [["Sr", "4a", 0, 0, 0], ["Ca", "4b", 0.5, 0.5, 0.5], ["Pt", "4c", 0.25, 0.25, 0.25], ["Au", "4d", 0.75, 0.75, 0.75]], "relaxed_in": "r²SCAN", "starting_structure": "a calculated one from the Alexandria database"}, "values": {"unscreened_plasma_energy_of_free_electrons_eV": 5.56, "lowest_plasmon_eV": 10.03, "interband_onset_eV": null, "reflectance_percent": {"450 nm": 51, "550 nm": 57, "633 nm": 54, "650 nm": 53}, "permittivity_at_633_nm": {"ε1": 1.1, "ε2": 22}, "interband_ε2": {"0.5 eV": 1.6, "0.75 eV": 0.87, "1 eV": 1.8, "1.25 eV": 3.3, "1.5 eV": 6.9, "2 eV": 21, "3 eV": 8.3, "5 eV": 4.7}, "colour_CIELAB": {"L*": 80, "a*": -3, "b*": 4, "C*": 5}, "sunlight_absorbed_by_an_opaque_piece_percent": 43, "daylight_through_a_10_nm_film_percent": 27, "absorption_of_a_small_sphere_in_water_um2_per_um3": {"400 to 700 nm": 22, "700 to 1350 nm": 11}, "mean_interband_ε2_from_800_to_2500_nm": 2.6}, "ground_state": {"method": "r²SCAN", "program": "dft", "energy_above_hull_meV_per_atom": 81, "magnetic_order": "none"}, "notes_on_the_results": {"notes": ["The mean ε₁ first rises through zero at 1.34 eV, but with an ε₂ of 5.5 that is too damped to count as a plasmon. The lowest zero that is sharp, or has little loss, is the plasmon at 10.03 eV.", "Up to 8 eV, the mean ε₂ of the transitions between bands has local peaks of 22 at 2.0 eV and 6.1 at 5.9 eV. It is already over 1 at 0.3 eV, the lowest energy that is looked at, so no onset is given. A clear window, in which it stays under 1 just above the plasmon, is looked for only where the plasmon lies under 5 eV.", "Between 0.5 and 5 eV, a small sphere of it in water absorbs with its most prominent peak at 4.09 eV, where its cross-section for each volume is 85 μm² per μm³ and ε is −1.3 + 3.9i. The sphere's plasmon needs ε₁ near −3.5 and a small ε₂."]}, "run_times": {"this_property": ["r²SCAN single point with independent-particle optics (4 atoms, 9×9×9 k-mesh, 73 bands, k·p interpolation between the k-points): 21 s on 4 vCPUs (AMD EPYC)."]}}